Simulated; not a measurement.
{"fragment": "CH3O", "formula": "CH3O", "face": "D0₂₃-ZrAl₃(110)", "about": "Part of a network of reactions for the thermal atomic layer deposition of ZrAl3 on itself. The slab was cut from the crystal at rev-vdW-DF2's lattice (a = 4.007, c = 17.296 Å), and is 8.6 Å thick, with its lowest 57% of atoms held and Al outermost. In rev-vdW-DF2 it had the lowest surface energy of 26 endings of 5 low-index faces that aren't polar, each in its smallest cell, at chemical potentials midway between those of the film's equilibria with its two neighbouring solids. In rev-vdW-DF2's tests of this slab with Cl, CO and an adatom, a finer k-mesh than the energies' moved an energy of adsorption by up to 0.03 eV (1.9%), a wider cell (where the site was the same) by 0.01 eV (0.7%), and more held layers by 0.05 eV (3.6%), where the percentages are of those energies' mean size. The film is taken to be this form of the crystal, though it may grow in another, or be amorphous.", "method": "Plane-wave PAW DFT. rev-vdW-DF2 made the structures and vibrations, from starts that learned potentials proposed, and r²SCAN+rVV10, optB88-vdW and RPBE are single points on those structures. optB88-vdW is close kin to rev-vdW-DF2, so their agreement shows little, and RPBE has no dispersion, so it binds large fragments too weakly. A star marks what is adsorbed. Each fragment is alone in its cell on a clean face, where a film that grows is crowded and rough. Energies are electronic, with no zero-point energy unless they say so. The slab is Al66Zr18, with its lowest 48 atoms held, in a cell of 1.47 nm² by 25 Å, with a dipole correction. Its k-mesh is 2×2 shifted for structures and 3×3 shifted for energies, which are extrapolated from a Gaussian smearing of 0.2 eV. Each energy had a search for lower electronic states. rev-vdW-DF2's also tested for a magnet, and the other methods have spin only where it found one. Free molecules and solids were relaxed in rev-vdW-DF2 too, in cells and meshes of their own, and each method has one cutoff for them and the slab. Atoms count as bonded within 1.22 times the sum of their covalent radii plus 0.1 Å, and hollows of different stacking aren't told apart. Wavenumbers are with the slab held still, so by the reduced mass the stretch of a bond to one of its atoms is too low, by up to about half where that atom is much the lighter.", "search": "The learned potential PET-MAD relaxed 40 starts, which were made by docking it at random sites. It then tried 16 changes to the lowest. Another learned potential relaxed 96 more starts. DFT relaxed 4 of the proposed structures.", "known_errors": ["Against 9 binding energies of H, O and small molecules on Ru, Rh and Ir, derived from measurements, the mean absolute error was 0.33 eV (29% of the mean size) in rev-vdW-DF2, 0.49 (43%) in r²SCAN+rVV10, 0.33 (29%) in optB88-vdW and 0.29 (25%) in RPBE. In rev-vdW-DF2, all of them were too strong. RPBE's error is mostly that of NH₃ and two alkanes, which it binds too weakly or not at all. In rev-vdW-DF2, 7 differences between them of over 0.2 eV (0.61 on average) were 25% off, and 100% had the right sign. So rev-vdW-DF2 missed our pass mark (0.2 eV and 25%, with differences under 50% off and 85% right in sign). Trends between faces are barely tested. No measured case had a halogen, a precursor or a large ligand, or was on Mo or a compound.", "A random 75 early fragments were searched again, about three times as hard and from another seed. In rev-vdW-DF2 that found a state over 0.1 eV lower (3% of a mean formation energy) in 6 of them, by at most 0.8 eV. The larger ones among them had had about 50 to 65 starts on PET-MAD, where later ones have 112."], "formation_energy_eV": {"reaction": "CH4(g) + H2O(g) → CH3O* + 1.5 H2(g)", "rev-vdW-DF2": -0.66, "r²SCAN+rVV10": -0.65, "optB88-vdW": -0.77, "RPBE": -0.01, "range": "0.76 eV, 145% of their mean size (0.12 eV without RPBE)", "signs": "too near zero to tell"}, "in_rev-vdW-DF2": {"bonded": "O to 2 Al", "bonds_to_the_slab_Å": {"O5–Al(s)": [1.91, 1.91]}, "own_bonds_Å": {"C1–H2": 1.1, "C1–H3": 1.1, "C1–H4": 1.1, "C1–O5": 1.45}, "bader_charge_e": -0.96, "bader_charges_e": {"C1": 0.44, "H2": 0.02, "H3": 0.02, "H4": 0.02, "O5": -1.46}, "work_function_eV": {"clean": 4.21, "with_it": 3.9}, "largest_move_of_a_slab_atom_Å": 0.17, "wavenumbers_cm-1": "77 93 143 212 318 379 957 1128 1149 1416 1434 1438 2916 2994 3021", "poses_and_their_eV_above_it_on_the_structures_mesh": [["O to 2 Al", 0.0], ["O to 2 Al and 1 Zr", 0.38]], "structure_Å": "C1 0.00 0.00 2.37; H2 0.75 -0.74 2.04; H3 0.49 0.78 2.97; H4 -0.77 -0.49 2.97; O5 -0.63 0.62 1.22; Al(s) -1.71 -0.38 0.01; Al(s) 0.36 1.72 0.01"}, "run_times": ["a search for a fragment's poses with the learned potential PET-MAD (89 atoms): 153 s on 16 vCPUs (AMD EPYC).", "relaxations with a learned potential, and not DFT (89 atoms): 17 s on one shared H100.", "rev-vdW-DF2 relaxation of a slab, 5 runs (84 to 89 atoms): 34 to 129 s each on 16 vCPUs (AMD EPYC, Intel Xeon).", "rev-vdW-DF2 single point on a slab, with a search for lower electronic states, 3 runs (84 to 89 atoms): 63 to 491 s each on 16 vCPUs (AMD EPYC, Intel Xeon).", "r²SCAN+rVV10 single point on a slab, with a search for lower electronic states, 2 runs (84 to 89 atoms): 99 to 591 s each on 16 vCPUs (AMD EPYC, Intel Xeon).", "optB88-vdW single point on a slab, with a search for lower electronic states, 2 runs (84 to 89 atoms): 56 to 84 s each on 16 vCPUs (AMD EPYC, Intel Xeon).", "RPBE single point on a slab, with a search for lower electronic states, 2 runs (84 to 89 atoms): 29 to 31 s each on 16 vCPUs (AMD EPYC).", "rev-vdW-DF2 force constants of an adsorbate by finite differences in the DFT code (89 atoms): 438 s on 16 vCPUs (Intel Xeon)."]}